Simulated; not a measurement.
{"formula": "Nb2VRu", "space_group": "P4/mmm", "property": "relaxed structure and formation energy", "method": {"name": "r²SCAN", "program": "dft", "known_error": "On alloys and other crystals with few anions or none in our tests, it missed measured formation enthalpies by 0.05 eV per atom and volumes by 1.5% on average. Its competing phases and elements may have used any of our builds. Put on one zero, their energies agreed within 0.13 meV per atom in nine of ten, but about one magnetic run in fifty ended in another state."}, "notes": ["A learned potential took the relaxation's first steps, and DFT finished it. No distortion of lower symmetry was looked for, except any that an order of spins or orbitals brings, so the crystal may be unstable against one.", "The hull is built from a list of measured and predicted phases of these elements, in the same method. Most of those were relaxed by a learned potential and then loosely by DFT, which in a few left the potential's cell as it was.", "In our tests the cohesive energies of 22 transition metals missed by 0.4 eV per atom on average, and a compound carries its elements' errors in proportion.", "The states at the Fermi level are averaged over about 0.1 eV.", "The formation energy is relative to bcc Nb, bcc V and hcp Ru."], "caution": "Some of these results are doubtful; see the notes after them.", "structure": {"cell": {"a": 4.458, "c": 3.144}, "sites": [["Nb", "2e", 0, 0.5, 0.5], ["V", "1a", 0, 0, 0], ["Ru", "1c", 0.5, 0.5, 0]], "relaxed_in": "r²SCAN", "before_relaxation": {"source": "a calculated one from the Alexandria database", "space_group": "P4/mmm", "cell": {"a": 4.489, "c": 3.161}, "sites": [["Nb", "2e", 0, 0.5, 0.5], ["V", "1a", 0, 0, 0], ["Ru", "1c", 0.5, 0.5, 0]]}}, "values": {"formation_energy_eV_per_atom": -0.251, "energy_above_hull_meV_per_atom": 27, "cohesive_energy_eV_per_atom": 6.21, "band_gap_eV": 0.0, "states_at_fermi_level_per_eV_per_atom": 0.55, "unenhanced_sommerfeld_coefficient_mJ_per_K2_per_mol_of_atoms": 1.29, "density_g_per_cm3": 8.98, "volume_Å3_per_atom": 15.62, "magnetic_order": "none", "list_of_orders": [{"order": "parallel spins (0.2 μB on V)", "energy_meV_per_magnetic_atom": -1.6}, {"order": "no moments", "energy_meV_per_magnetic_atom": 0}], "dimensions_of_bonding": 3, "is_polar": false, "nearest_neighbours_Å": {"Nb–Ru": 2.73, "Nb–V": 2.73}, "neighbours": {"Nb": "4 V at 2.73 Å, 4 Ru at 2.73 Å and 6 Nb (2 at 3.14 and 4 at 3.15 Å)", "V": "8 Nb at 2.73 Å, 2 V at 3.14 Å and 4 Ru at 3.15 Å", "Ru": "8 Nb at 2.73 Å, 2 Ru at 3.14 Å and 4 V at 3.15 Å"}, "lowest_mixture_of_other_formulas": [{"formula": "Nb3Ru", "space_group": "P4/mmm", "share_of_atoms": 0.615, "formation_energy_eV_per_atom": -0.247, "structure_is_from": "OQMD"}, {"formula": "V5Ru2", "space_group": "C2/m", "share_of_atoms": 0.269, "formation_energy_eV_per_atom": -0.361, "structure_is_by_analogy": true}, {"formula": "Nb2V3Ru", "space_group": "R-3m", "share_of_atoms": 0.115, "formation_energy_eV_per_atom": -0.246, "structure_is_by_analogy": true}], "energy_above_that_mixture_meV_per_atom": 27}, "notes_on_the_results": {"notes": ["Another structure of this formula, one built by analogy with a form of Ta₂VRu, in space group Fm-3m, lies 13 meV per atom above the crystal.", "This is the lowest state found from nine collinear starts. The list's distances and energies, per V, are from rougher runs with fewer k-points, on the structure relaxed from parallel spins. With the two compared states relaxed and with the full k-points, the lowest of them loses its moments."]}, "run_times": {"relaxation_and_ground_state": ["The learned potential PET-OMat, first guess at the structure, which DFT may not use (4 atoms): 6 s on 4 vCPUs (AMD EPYC).", "r²SCAN single point, 11 runs: from 6 s (4 atoms, 504 k-points, light settings) to 39 s (8 atoms, 256 k-points, spin-polarised, light settings) on 4 vCPUs (AMD EPYC), summing to 2.3 min.", "r²SCAN single point, 3 runs (spin-polarised): from 22 s (8 atoms, 12×12×12 k-mesh) to 31 s (16 atoms, 128 k-points, light settings) on 16 vCPUs (AMD EPYC), summing to 76 s.", "r²SCAN relaxation (4 atoms, 588 k-points, 5 steps): 11 s on 4 vCPUs (AMD EPYC).", "r²SCAN relaxation, 2 runs (4 atoms): 9 s (3,328 k-points, 4 steps) and 9 s (3,456 k-points, 3 steps) on 16 vCPUs (AMD EPYC).", "r²SCAN single point with band energies (4 atoms, 686 k-points, bands at 328 k-points): 11 s on 4 vCPUs (AMD EPYC).", "Together these used 36 vCPU-minutes."]}}